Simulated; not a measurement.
{"series": "Ions by the loss of CO from FeFₙ(CO)4, in the gas", "what_changes": "the number of F ligands, n", "about": "These values are gathered from the members' own records, and the series may have further members that aren't given here. A pair of members is compared in the methods that have both. The methods disagree on it if two put it in opposite orders, each by more than any stated margin, and it's otherwise too close to tell if one is within that margin. Signs are counted likewise. A percentage is null where the mean size is within the margin. Agreement between methods doesn't show that they're right.", "quantities": [{"quantity": "the threshold at 0 K of dissociative ionisation, in eV", "methods_and_checks": ["A threshold is the least energy that an electron has to bring for the parts at rest, with no barrier or resonance calculated, and a negative one means that the step gives out energy. Single points in PySCF, in a triple-zeta basis with diffuse functions (quadruple zeta for CCSD(T)), on ωB97X-D3(BJ) structures, with a shared spin–orbit shift and, unless the value is vertical, zero-point energy. A member may never have been made. Each ion has the lowest form that any start reached. Other isomers weren't searched for, and may lie lower. The check that follows covers only the members that are marked as within it. On 16 measured thresholds of dissociative ionisation (of halomethanes, three hydrides and three carbonyls), ωB97M-V is off by a mean of 0.25 eV (2.1%), which passes the limit of 3% that was set beforehand, as do its trends."], "members": [{"member": "e⁻ + Fe(CO)4 → Fe(CO)3⁺ + CO + 2 e⁻", "note": "The methods disagree on the spin of Fe(CO)4: the singlet is lower in B2GP-PLYP-D3(BJ), by up to 1.11 eV. The relaxed Fe(CO)4 is taken as the triplet in every method. ωB97M-V is 0.87 eV from CCSD(T) for this value, so the main value is unsure. Its own record has more doubts.", "ωB97M-V": 7.89, "PBE0-D3(BJ)": 8.49, "r²SCAN-D4": 9.51, "B2GP-PLYP-D3(BJ)": 8.96, "CCSD(T)": 8.76}, {"member": "e⁻ + FeF(CO)4 → FeF(CO)3⁺ + CO + 2 e⁻", "note": "ωB97M-V lies 0.50 eV outside the other functionals' range for this value, so the main value is unsure. In smaller compounds of transition metals where it did so, CCSD(T) usually lay towards the others.", "ωB97M-V": 7.93, "PBE0-D3(BJ)": 8.43, "r²SCAN-D4": 9.55, "B2GP-PLYP-D3(BJ)": 9.08}, {"member": "e⁻ + FeF2(CO)4 → FeF2(CO)3⁺ + CO + 2 e⁻", "note": "The methods disagree on the spin of FeF2(CO)4: the quintet is lower in ωB97M-V, by up to 0.15 eV. The relaxed FeF2(CO)4 is taken as the singlet in every method. The methods disagree on the spin of FeF2(CO)3⁺: the quartet is lower in PBE0-D3(BJ) and r²SCAN-D4, by up to 0.33 eV. The relaxed FeF2(CO)3⁺ is taken as the sextet in every method.", "ωB97M-V": 8.7, "PBE0-D3(BJ)": 8.79, "r²SCAN-D4": 9.81, "B2GP-PLYP-D3(BJ)": 8.8}], "agreement": {"margin": 0.05, "all methods": {"on_each_member's_sign": {"agree": 3, "disagree": 0}, "on_each_pair's_order": {"agree": 0, "disagree": 3}}, "PBE0-D3(BJ) against ωB97M-V": {"on_each_member's_sign": {"agree": 3, "disagree": 0}, "on_each_pair's_order": {"agree": 2, "disagree": 0, "too_close_to_tell": 1}, "mean_difference": 0.397, "mean_absolute_difference_as_percent_of_the_mean_size": 4.9, "mean_absolute_difference_in_changes_between_members_as_percent_of_their_mean_size": 63.0}, "r²SCAN-D4 against ωB97M-V": {"on_each_member's_sign": {"agree": 3, "disagree": 0}, "on_each_pair's_order": {"agree": 2, "disagree": 0, "too_close_to_tell": 1}, "mean_difference": 1.45, "mean_absolute_difference_as_percent_of_the_mean_size": 17.7, "mean_absolute_difference_in_changes_between_members_as_percent_of_their_mean_size": 63.0}, "B2GP-PLYP-D3(BJ) against ωB97M-V": {"on_each_member's_sign": {"agree": 3, "disagree": 0}, "on_each_pair's_order": {"agree": 0, "disagree": 2, "too_close_to_tell": 1}, "mean_difference": 0.773, "mean_absolute_difference_as_percent_of_the_mean_size": 9.5, "mean_absolute_difference_in_changes_between_members_as_percent_of_their_mean_size": 129.6}}}, {"quantity": "the threshold at 0 K of dissociative attachment, with the electron on what remains, in eV", "methods_and_checks": ["A threshold is the least energy that an electron has to bring for the parts at rest, with no barrier or resonance calculated, and a negative one means that the step gives out energy. Single points in PySCF, in a triple-zeta basis with diffuse functions (quadruple zeta for CCSD(T)), on ωB97X-D3(BJ) structures, with a shared spin–orbit shift and, unless the value is vertical, zero-point energy. A member may never have been made. Each ion has the lowest form that any start reached. Other isomers weren't searched for, and may lie lower. Thresholds of attachment aren't checked against measurements."], "members": [{"member": "e⁻ + Fe(CO)4 → Fe(CO)3⁻ + CO", "note": "The methods disagree on the spin of Fe(CO)4: the singlet is lower in B2GP-PLYP-D3(BJ), by up to 1.11 eV. The relaxed Fe(CO)4 is taken as the triplet in every method. The methods disagree on the spin of Fe(CO)3⁻: the quartet is lower in B2GP-PLYP-D3(BJ), by up to 0.21 eV. The relaxed Fe(CO)3⁻ is taken as the doublet in every method. Its own record has more doubts.", "ωB97M-V": -0.09, "PBE0-D3(BJ)": -0.14, "r²SCAN-D4": -0.24, "B2GP-PLYP-D3(BJ)": 0.17, "CCSD(T)": -0.14}, {"member": "e⁻ + FeF(CO)4 → FeF(CO)3⁻ + CO", "note": "The double hybrid lies 0.96 eV outside the other functionals' range for this value. Either side may be wrong, as where one determinant describes a species badly. In ωB97M-V, FeF(CO)3⁻ is a mixture of spins (⟨S²⟩ is 2.19, against 2.00 for a pure triplet), and no energy is corrected for that.", "ωB97M-V": -1.51, "PBE0-D3(BJ)": -1.67, "r²SCAN-D4": -1.69, "B2GP-PLYP-D3(BJ)": -0.55}, {"member": "e⁻ + FeF2(CO)4 → FeF2(CO)3⁻ + CO", "note": "The methods disagree on the spin of FeF2(CO)4: the quintet is lower in ωB97M-V, by up to 0.15 eV. The relaxed FeF2(CO)4 is taken as the singlet in every method. The quartet of FeF2(CO)3⁻ lies too close to its doublet to be sure of its spin. Its own record has more doubts.", "PBE0-D3(BJ)": -1.97, "r²SCAN-D4": -2.02, "B2GP-PLYP-D3(BJ)": -2.09}]}]}